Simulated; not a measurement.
{"formula": "LaY3S6", "space_group": "P2_1/m", "property": "Seebeck coefficient against doping and temperature", "of": {"carriers": "holes"}, "method": {"name": "Boltzmann equation at a constant relaxation time, on r²SCAN's bands with spin–orbit coupling", "program": "The DFT code and BoltzTraP2 26.3.1"}, "notes": ["BoltzTraP2 interpolated the bands from 163 k-points that symmetry leaves distinct, and misses further points near the edges by about 1 meV.", "The values without an axis are for grains of all orientations side by side. In so low a symmetry the axes are the conductivity's principal ones, which are found anew at each doping and temperature.", "While one sign of carrier conducts, the coefficient depends on how the relaxation time changes with energy, and not on its length. The second set of values has scattering in proportion to the density of states, which in doped crystals missed measurements by more, nearly always falling short, and sometimes had the wrong sign.", "The highest power factor is sought among the dopings of 10¹⁷ to 10²¹ per cm³ that give the coefficient the carriers' own sign, and leave the Fermi level within 0.5 eV of the gap.", "Doping only moves the Fermi level in the static crystal's bands, which is crude at 10²¹ per cm³. Phonon drag and polarons are left out, and whether the crystal can be so doped or so heated isn't calculated.", "The remaining notes are on the crystal's structure and ground state.", "The gap in r²SCAN is typically 20 to 30% too narrow, by our tests."], "caution": "Some of these results are doubtful; see the notes after them.", "values": {"net_doping_per_cm3": [1e+18, 1e+19, 1e+20, 1e+21], "seebeck_coefficient_microvolt_per_K": {"300 K": [468, 274, 105, 3], "600 K": [554, 357, 168, 23], "900 K": [601, 404, 210, 54]}, "seebeck_coefficient_with_scattering_by_density_of_states_microvolt_per_K": {"300 K": [413, 222, 64, -5], "600 K": [499, 302, 116, -14], "900 K": [546, 349, 156, -5]}, "seebeck_coefficient_by_axis_microvolt_per_K": {"best conducting": {"300 K": [464, 270, 99, 31], "600 K": [543, 345, 154, 65], "900 K": [582, 384, 188, 100]}, "second": {"300 K": [475, 281, 115, -24], "600 K": [575, 378, 193, -17], "900 K": [635, 439, 248, 6]}, "third": {"300 K": [477, 283, 116, 2], "600 K": [570, 373, 185, 20], "900 K": [617, 420, 226, 52]}}, "conductivity_over_relaxation_time_1e18_per_ohm_m_s": {"300 K": [0.04, 0.39, 3.6, 14], "600 K": [0.033, 0.33, 3.0, 13], "900 K": [0.027, 0.26, 2.4, 12]}, "conductivity_over_relaxation_time_by_axis_1e18_per_ohm_m_s": {"best conducting": {"300 K": [0.079, 0.78, 6.8, 17], "600 K": [0.062, 0.62, 5.5, 16], "900 K": [0.047, 0.46, 4.1, 15]}, "second": {"300 K": [0.024, 0.24, 2.3, 16], "600 K": [0.022, 0.22, 2.1, 16], "900 K": [0.02, 0.2, 1.9, 15]}, "third": {"300 K": [0.017, 0.16, 1.6, 9.5], "600 K": [0.015, 0.15, 1.5, 8.4], "900 K": [0.013, 0.13, 1.3, 7.5]}}, "undoped_seebeck_coefficient_microvolt_per_K": {"900 K": -83}, "undoped_seebeck_coefficient_with_scattering_by_density_of_states_microvolt_per_K": {"900 K": -144}, "undoped_seebeck_coefficient_by_axis_microvolt_per_K": {"best conducting": {"900 K": -460}, "second": {"900 K": 360}, "third": {"900 K": -104}}, "undoped_conductivity_over_relaxation_time_1e18_per_ohm_m_s": {"900 K": 0.00076}, "undoped_conductivity_over_relaxation_time_by_axis_1e18_per_ohm_m_s": {"best conducting": {"900 K": 0.00099}, "second": {"900 K": 0.00086}, "third": {"900 K": 0.00042}}, "undoped_carriers_of_each_sign_per_cm3": {"900 K": 1.3e+16}, "fermi_level_below_the_valence_band_top_eV": {"300 K": [-0.08, -0.01, 0.08, 0.32], "600 K": [-0.21, -0.09, 0.05, 0.31], "900 K": [-0.38, -0.2, 0.0, 0.29]}, "conductivity_mass_in_electron_masses": {"300 K": [0.71, 0.72, 0.79, 2.0], "600 K": [0.85, 0.86, 0.93, 2.1], "900 K": [1.1, 1.1, 1.2, 2.3]}, "seebeck_mass_in_electron_masses": {"300 K": [0.82, 0.82, 0.82, null], "600 K": [0.8, 0.8, 0.78, 0.39], "900 K": [0.77, 0.77, 0.75, 0.6]}, "highest_power_factor_over_relaxation_time_1e10_W_per_m_K2_s": {"300 K": 4.2, "600 K": 8.5, "900 K": 11}, "doping_at_that_power_factor_per_cm3": {"300 K": 5e+19, "600 K": 1e+20, "900 K": 1e+20}, "seebeck_coefficient_at_that_power_factor_microvolt_per_K": {"300 K": 147, "600 K": 168, "900 K": 180}, "gap_of_these_bands_eV": 1.41}, "structure": {"cell": {"a": 11.122, "b": 4.021, "c": 11.392, "beta": 108.75}, "sites": [["La", "2e", 0.0506, 0.25, 0.1949], ["Y", "2e", 0.1614, 0.25, 0.5876], ["Y", "2e", 0.4439, 0.25, 0.333], ["Y", "2e", 0.6794, 0.25, 0.0016], ["S", "2e", 0.1196, 0.25, 0.9628], ["S", "2e", 0.3938, 0.25, 0.5571], ["S", "2e", 0.4776, 0.25, 0.1109], ["S", "2e", 0.7315, 0.25, 0.7709], ["S", "2e", 0.8031, 0.25, 0.2514], ["S", "2e", 0.9179, 0.25, 0.5925]], "relaxed_in": "r²SCAN", "starting_structure": "a calculated one from the Materials Project"}, "ground_state": {"method": "r²SCAN", "program": "dft", "energy_above_hull_meV_per_atom": 0, "magnetic_order": "none"}, "notes_on_the_results": {"notes": ["The bands have a gap of 1.41 eV, against a gap of 1.42 eV without spin–orbit coupling. r²SCAN puts empty f bands too low and filled ones too high, so these results would be unreliable if the narrow f bands of La lay near a band edge, which this calculation doesn't tell.", "Within 0.3 eV of their top, the valence bands have maxima at Γ (one valley).", "The undoped values hang on the gap, and the coefficient above all on the assumption that electrons and holes have the same relaxation time. At 900 K they hold only for a perfect crystal, since a real one's defects can outnumber so few carriers. At 300 and 600 K the gap is too wide for the sums to give them.", "Each mass is that of one parabolic band with as many holes and the same conductivity or Seebeck coefficient. The Seebeck mass is null where no such band was found."], "on_the_method": {"known_error": "In our only tests with gaps over 1 eV in r²SCAN, on three oxides and TiCoSb, whose gaps reach 2.2 eV, it fell short of all 14 measured coefficients, typically by a third."}}, "run_times": {"this_property": ["r²SCAN+SOC single point with band energies, 3 runs (20 atoms, 20 k-points): from 42 s (bands at 28 k-points) to 77 s (bands at 81 k-points) on 16 vCPUs (AMD EPYC), summing to 3.0 min.", "BoltzTraP2, band interpolation and Boltzmann transport (20 atoms, 13 bands, 163 irreducible k-points): 4 s on 4 vCPUs (Intel Xeon).", "BoltzTraP2, band interpolation and search for valleys (20 atoms, 13 bands, 163 irreducible k-points): 2 s on 4 vCPUs (Intel Xeon).", "Together these used 49 vCPU-minutes."]}}